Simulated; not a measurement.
{"formula": "ScNiIr2", "space_group": "P4/mmm", "property": "relaxed structure and formation energy", "method": {"name": "r²SCAN", "program": "dft", "known_error": "On alloys and other crystals with few anions or none in our tests, it missed measured formation enthalpies by 0.05 eV per atom and volumes by 1.5% on average. Its competing phases and elements may have used any of our builds. Put on one zero, their energies agreed within 0.13 meV per atom in nine of ten, but about one magnetic run in fifty ended in another state."}, "notes": ["A learned potential took the relaxation's first steps, and DFT finished it. No distortion of lower symmetry was looked for, except any that an order of spins or orbitals brings, so the crystal may be unstable against one.", "The values with spin–orbit coupling rest on a further run, with no atom moved. All the others leave it out.", "The hull is built from a list of measured and predicted phases of these elements, in the same method. Most of those were relaxed by a learned potential and then loosely by DFT, which in a few left the potential's cell as it was.", "In our tests the cohesive energies of 22 transition metals missed by 0.4 eV per atom on average, and a compound carries its elements' errors in proportion.", "The states at the Fermi level are averaged over about 0.1 eV.", "The formation energy is relative to hcp Sc (ferromagnetic in r²SCAN, unlike the real metal; the moments lower that metal by about 40 meV per Sc atom), ferromagnetic fcc Ni and fcc Ir.", "Our list of phases has no other structure of this formula, so none was compared."], "structure": {"cell": {"a": 3.883, "c": 3.77}, "sites": [["Sc", "1a", 0, 0, 0], ["Ni", "1c", 0.5, 0.5, 0], ["Ir", "2e", 0, 0.5, 0.5]], "relaxed_in": "r²SCAN", "before_relaxation": {"source": "a calculated one from the Alexandria database", "space_group": "P4/mmm", "cell": {"a": 3.906, "c": 3.826}, "sites": [["Sc", "1a", 0, 0, 0], ["Ni", "1c", 0.5, 0.5, 0], ["Ir", "2e", 0, 0.5, 0.5]]}}, "values": {"formation_energy_eV_per_atom": -0.564, "energy_above_hull_meV_per_atom": 72, "cohesive_energy_eV_per_atom": 6.3, "band_gap_eV": 0.0, "states_at_fermi_level_per_eV_per_atom": 0.76, "unenhanced_sommerfeld_coefficient_mJ_per_K2_per_mol_of_atoms": 1.8, "density_g_per_cm3": 14.26, "volume_Å3_per_atom": 14.21, "magnetic_order": "none", "formation_energy_with_spin_orbit_eV_per_atom": -0.564, "band_gap_with_spin_orbit_eV": 0.0, "states_at_fermi_level_with_spin_orbit_per_eV_per_atom": 0.74, "dimensions_of_bonding": 3, "is_polar": false, "nearest_neighbours_Å": {"Ni–Ir": 2.71, "Sc–Ir": 2.71}, "neighbours": {"Sc": "8 Ir at 2.71 Å and 4 Ni at 2.75 Å [cuboctahedron]", "Ni": "8 Ir at 2.71 Å and 4 Sc at 2.75 Å [cuboctahedron]", "Ir": "4 Sc at 2.71 Å, 4 Ni at 2.71 Å and 4 Ir at 2.75 Å [cuboctahedron]"}, "shortest_distances_of_other_pairs_Å": {"Sc–Sc": 3.77, "Ni–Ni": 3.77}, "lowest_mixture_of_other_formulas": [{"formula": "ScIr2", "space_group": "P6_3/mmc", "share_of_atoms": 0.75, "formation_energy_eV_per_atom": -0.848, "structure_is_from": "OQMD"}, {"formula": "Ni", "share_of_atoms": 0.25}], "energy_above_that_mixture_meV_per_atom": 72}, "notes_on_the_results": {"notes": ["The ScIr₂ in the mixture lies 37 meV per atom below a measured form, which is in space group Fd-3m (COD 2310175).", "No lower state came from starting with parallel or opposed spins."]}, "run_times": {"relaxation_and_ground_state": ["The learned potential PET-OMat, first guess at the structure, which DFT may not use (4 atoms): 9 s on 4 vCPUs (AMD EPYC).", "r²SCAN single point, 11 runs: from 5 s (4 atoms, 150 k-points, spin-polarised) to 21 s (8 atoms, 320 k-points, spin-polarised, light settings) on 4 vCPUs, summing to 1.8 min.", "r²SCAN relaxation (4 atoms, 640 k-points, 6 steps): 11 s on 4 vCPUs (AMD EPYC).", "r²SCAN relaxation (4 atoms, 3,456 k-points, 5 steps): 14 s on 16 vCPUs (AMD EPYC).", "r²SCAN single point with band energies (4 atoms, 700 k-points, bands at 333 k-points): 11 s on 4 vCPUs (AMD EPYC).", "r²SCAN single point with density of states (4 atoms, 2,662 k-points): 15 s on 4 vCPUs (AMD EPYC).", "r²SCAN+SOC single point with density of states (4 atoms, 2,662 k-points): 17 s on 16 vCPUs (AMD EPYC).", "Together these used 19 vCPU-minutes."]}}